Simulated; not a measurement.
{"series": "The Σ41 (540)[001] symmetric tilt boundary in fcc crystals", "what_changes": "the crystal", "about": "These values are gathered from the members' own records, and the series may have further members that aren't given here. A pair of members is compared in the methods that have both. The methods disagree on it if two put it in opposite orders, each by more than any stated margin, and it's otherwise too close to tell if one is within that margin. Signs are counted likewise. A percentage is null where the mean size is within the margin. Agreement between methods doesn't show that they're right.", "quantities": [{"quantity": "the boundary's energy, in J/m²", "methods_and_checks": [{"for": ["Ag", "Al", "Au", "Cu", "Ir"], "about": "DFT at 0 K in the DFT code, on the lowest form that a search with potentials found, but for any that was set aside. r²SCAN relaxed it, and PBEsol and RPBE are single points, scaled to their own bulk volumes. The parted faces keep the boundary's repeat, with no larger reconstruction, and may keep part of the boundary. This sort missed its lab check, of clean boundaries in metals. The median of three of our higher-energy boundaries stood for a polycrystal. The energies were measured hot, and ours are at 0 K. Works of separation are unchecked."}, {"for": ["Pd", "Pt"], "about": "DFT at 0 K in the DFT code, on the lowest form that a search with potentials found, but for any that was set aside. The parted faces keep the boundary's repeat, with no larger reconstruction, and may keep part of the boundary. This sort missed its lab check, of clean boundaries in metals. The median of three of our higher-energy boundaries stood for a polycrystal. The energies were measured hot, and ours are at 0 K. Works of separation are unchecked."}], "members": [{"member": "Ag", "note": "Few or none of the search's random starts led straight to this form, so a lower one may well exist. The grains are distorted even in their middles (an atom's neighbours lie up to 0.23 Å from their places), so the two boundaries interact. ", "r²SCAN": 0.335, "PBEsol": 0.403, "RPBE": 0.267}, {"member": "Al", "r²SCAN": 0.469, "PBEsol": 0.395, "RPBE": 0.353}, {"member": "Au", "note": "The grains are distorted even in their middles (an atom's neighbours lie up to 0.24 Å from their places), so the two boundaries interact. ", "r²SCAN": 0.249, "PBEsol": 0.332, "RPBE": 0.211}, {"member": "Cu", "note": "Few or none of the search's random starts led straight to this form, so a lower one may well exist. The grains are distorted even in their middles (an atom's neighbours lie up to 0.17 Å from their places), so the two boundaries interact. ", "r²SCAN": 0.585, "PBEsol": 0.61, "RPBE": 0.48}, {"member": "Ir", "note": "With all its atoms free, the cleaved cell's thin grains or its second boundary changed, and r²SCAN's work of separation was 4.84 J/m². So the half of it around that boundary was held, which can leave the work a few per cent high.", "r²SCAN": 1.605, "PBEsol": 1.714, "RPBE": 1.458}, {"member": "Pd"}, {"member": "Pt"}]}, {"quantity": "the work of separation, in J/m²", "methods_and_checks": [{"for": ["Ag", "Al", "Au", "Cu", "Ir"], "about": "DFT at 0 K in the DFT code, on the lowest form that a search with potentials found, but for any that was set aside. r²SCAN relaxed it, and PBEsol and RPBE are single points, scaled to their own bulk volumes. The parted faces keep the boundary's repeat, with no larger reconstruction, and may keep part of the boundary. This sort missed its lab check, of clean boundaries in metals. The median of three of our higher-energy boundaries stood for a polycrystal. The energies were measured hot, and ours are at 0 K. Works of separation are unchecked."}, {"for": ["Pd", "Pt"], "about": "DFT at 0 K in the DFT code, on the lowest form that a search with potentials found, but for any that was set aside. The parted faces keep the boundary's repeat, with no larger reconstruction, and may keep part of the boundary. This sort missed its lab check, of clean boundaries in metals. The median of three of our higher-energy boundaries stood for a polycrystal. The energies were measured hot, and ours are at 0 K. Works of separation are unchecked."}], "members": [{"member": "Ag", "note": "Few or none of the search's random starts led straight to this form, so a lower one may well exist. The grains are distorted even in their middles (an atom's neighbours lie up to 0.23 Å from their places), so the two boundaries interact. ", "r²SCAN": 1.88, "PBEsol": 2.07, "RPBE": 1.12}, {"member": "Al", "r²SCAN": 1.82, "PBEsol": 1.98, "RPBE": 1.51}, {"member": "Au", "note": "The grains are distorted even in their middles (an atom's neighbours lie up to 0.24 Å from their places), so the two boundaries interact. ", "r²SCAN": 1.9, "PBEsol": 2.16, "RPBE": 1.12}, {"member": "Cu", "note": "Few or none of the search's random starts led straight to this form, so a lower one may well exist. The grains are distorted even in their middles (an atom's neighbours lie up to 0.17 Å from their places), so the two boundaries interact. ", "r²SCAN": 3.23, "PBEsol": 3.4, "RPBE": 2.29}, {"member": "Ir", "note": "With all its atoms free, the cleaved cell's thin grains or its second boundary changed, and r²SCAN's work of separation was 4.84 J/m². So the half of it around that boundary was held, which can leave the work a few per cent high.", "r²SCAN": 4.87, "PBEsol": 5.21, "RPBE": 3.95}, {"member": "Pd"}, {"member": "Pt"}]}, {"quantity": "the excess volume, in Å³/Å²", "methods_and_checks": [{"for": ["Ag", "Al", "Au", "Cu", "Ir"], "about": "DFT at 0 K in the DFT code, on the lowest form that a search with potentials found, but for any that was set aside. r²SCAN relaxed it, and PBEsol and RPBE are single points, scaled to their own bulk volumes. The parted faces keep the boundary's repeat, with no larger reconstruction, and may keep part of the boundary. This sort missed its lab check, of clean boundaries in metals. The median of three of our higher-energy boundaries stood for a polycrystal. The energies were measured hot, and ours are at 0 K. Works of separation are unchecked."}, {"for": ["Pd", "Pt"], "about": "DFT at 0 K in the DFT code, on the lowest form that a search with potentials found, but for any that was set aside. The parted faces keep the boundary's repeat, with no larger reconstruction, and may keep part of the boundary. This sort missed its lab check, of clean boundaries in metals. The median of three of our higher-energy boundaries stood for a polycrystal. The energies were measured hot, and ours are at 0 K. Works of separation are unchecked."}], "members": [{"member": "Ag", "note": "Few or none of the search's random starts led straight to this form, so a lower one may well exist. The grains are distorted even in their middles (an atom's neighbours lie up to 0.23 Å from their places), so the two boundaries interact. ", "r²SCAN": 0.19}, {"member": "Al", "r²SCAN": 0.29}, {"member": "Au", "note": "The grains are distorted even in their middles (an atom's neighbours lie up to 0.24 Å from their places), so the two boundaries interact. ", "r²SCAN": 0.18}, {"member": "Cu", "note": "Few or none of the search's random starts led straight to this form, so a lower one may well exist. The grains are distorted even in their middles (an atom's neighbours lie up to 0.17 Å from their places), so the two boundaries interact. ", "r²SCAN": 0.14}, {"member": "Ir", "note": "With all its atoms free, the cleaved cell's thin grains or its second boundary changed, and r²SCAN's work of separation was 4.84 J/m². So the half of it around that boundary was held, which can leave the work a few per cent high.", "r²SCAN": 0.3}, {"member": "Pd"}, {"member": "Pt"}]}]}